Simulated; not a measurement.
{"reaction": "ZrH4 + H2S → ZrH3(SH) + H2", "what": "Exchange of H in zirconium tetrahydride with H2S, in the gas", "ligands": {"SH": "sulfanyl"}, "about": "Each species is calculated as one uncharged molecule in vacuum, in its lowest form found, whatever its form in a real solid, liquid or vapour. Molecules are chosen to fill series, and some have never been made.", "series": ["Exchange of H in MH4 with H2S, in the gas", "Exchange of X in ZrX4 with H2S, in the gas", "Exchange of H in ZrH4 with a co-reactant, in the gas"], "method": {"program": "The DFT code, in Gaussian basis sets, with all electrons and scalar relativity (X2C).", "structures": "Shapes, conformers and spins were searched with the learned potential OrbMol-v2. The lowest few of each spin were then relaxed in PBE0-D3(BJ), which also gave the harmonic vibrations. That used x2c-TZVPPall on C and H, and the energies' basis on other atoms.", "energies": "Single points on those structures, each with a search for lower electronic states, in x2c-TZVPPall (quadruple zeta from K on) with added diffuse functions, and with no counterpoise correction. Open shells are unrestricted, and so is a singlet where that lowers it. Each species has the spin that is lowest in ωB97M-V, which is the main method. ωB97M(2) is a double hybrid.", "CCSD(T)": "On restricted Hartree–Fock orbitals, in x2c-TZVPPall, plus MP2's change on going to x2c-QZVPPall with added diffuse functions. Hf to Hg instead have cc-pwCVTZ-PP and cc-pwCVQZ-PP, with core potentials. The valence is correlated, with any shells just under it, and the rest is frozen. It isn't extrapolated to a complete basis.", "thermal_terms": "An ideal gas at 1 bar, of rigid rotors with PBE0-D3(BJ)'s unscaled harmonic vibrations. The entropy of modes under about 100 cm⁻¹ is damped by Grimme's formula. Only one conformer counts, so entropies and free energies of floppy molecules are rough. All the methods share these terms, and the spin–orbit shift.", "charges_and_bond_orders": "Intrinsic charges and spin populations come from the DFT code's own form of intrinsic atomic orbitals, and bond orders are Wiberg–Mayer indices in similar orbitals.", "spin_orbit_coupling": "Its shift is that of self-consistent two-component PBE0, in a triple-zeta basis with spin–orbit core potentials on heavy atoms. A light degenerate radical has its first-order lowering instead, and a free F, Cl or Br atom has its hydride's shift plus that lowering (an atom's from the DFT code's built-in PBE atom)."}, "check_against_measurements": "This reaction counts as unchecked, as the check had too few cases like it. On 30 measured exchange enthalpies (nearly all the mean, per ligand, of replacing all of a centre's halides, methyls or hydrides with HF or water), ωB97M-V is off by a mean of 5 kJ/mol (11%), and passes the marks that were set beforehand.", "check_of_the_search": "Of 139 random reactions that were searched again, with 2.5 times the effort and other random starts, 0 of 263 species and 2 of 32 saddles came out over 4 kJ/mol lower. The largest fall in a barrier was 41 kJ/mol (13%). The reaction enthalpies moved by a mean of 0.1 kJ/mol (0.04%). That leaves out 1 whose repeat hadn't ended.", "products_less_reactants": {"enthalpy_at_298_K_kJ_per_mol": {"ωB97M-V": -138.7, "PBE0-D3(BJ)": -144.5, "r²SCAN-D4": -153.8, "ωB97M(2)": -146.3, "CCSD(T)": -146.4}, "agreement": "The 5 values agree on its sign. They span 15 kJ/mol, or 11% of ωB97M-V's.", "its_parts_kJ_per_mol": {"ωB97M-V electronic energy": -137.0, "spin–orbit shift": 0.0, "PBE0-D3(BJ) zero-point energy": -4.9, "heating to 298 K": 3.1}, "PBE0-D3(BJ)_entropy_at_298_K_J_per_mol_K": -1, "ωB97M-V_Gibbs_energy_at_1_bar_kJ_per_mol": {"298 K": -139, "500 K": -139, "700 K": -141}, "D3(BJ)_dispersion's_part_of_PBE0's_value_kJ_per_mol": -3.7}, "barrier": {"path": "One step, in the reactant's spin, in which one molecule of the co-reactant binds to the centre, and passes a hydrogen to the leaving ligand's donor atom. No other mechanism was searched, and one may be faster. Any complex of the two reactants isn't calculated here. Where a Lewis acid meets a base such as NH3 or H2O, the barrier from their complex can be higher by 100 kJ/mol or more.", "search": "It's the lowest found in 16 tries with the learned potential OrbMol-v2, refined in PBE0-D3(BJ). It was followed downhill to both sides in PBE0-D3(BJ) too.", "check_against_measurements": "This kind of step is unchecked, as the check had no such case. A check on 9 measured activation energies (of β-hydride elimination from alkyls of B, Al and Ga, and of the decay of SiH4, Si2H6 and GeH4) missed its marks, as only 5 gave a saddle in PBE0. With ωB97M-V added for such saddles, 9 of the same cases give one, and ωB97M-V is off by a mean of 10 kJ/mol (6.3%), and most on Si2H6, whose saddle lies under its products. Its changes between like molecules are 83% off, and too few are clear for a verdict.", "notes": ["The saddle lies below the separate reactants, which first bind to each other."], "from_the_separate_reactants_to_the_saddle_without_tunnelling": {"enthalpy_at_298_K_kJ_per_mol": {"ωB97M-V": -24.0, "PBE0-D3(BJ)": -37.9, "r²SCAN-D4": -40.4, "ωB97M(2)": -26.8, "CCSD(T)": -26.1}, "agreement": "The 5 values agree on its sign. They span 16 kJ/mol, or 68% of ωB97M-V's.", "its_parts_kJ_per_mol": {"ωB97M-V electronic energy": -25.4, "spin–orbit shift": 0.0, "PBE0-D3(BJ) zero-point energy": 5.4, "heating to 298 K": -4.1}, "PBE0-D3(BJ)_entropy_at_298_K_J_per_mol_K": -112, "ωB97M-V_Gibbs_energy_at_1_bar_kJ_per_mol": {"298 K": 9, "500 K": 32, "700 K": 55}, "D3(BJ)_dispersion's_part_of_PBE0's_value_kJ_per_mol": -7.4}, "saddle_in_PBE0-D3(BJ)": {"imaginary_wavenumber_cm⁻¹": 296, "breaking": [{"bond": "S–H", "length_Å": 1.406, "order": 0.79}, {"bond": "Zr–H", "length_Å": 1.892, "order": 0.74}], "forming": [{"bond": "H–H", "length_Å": 1.593, "order": 0.1}, {"bond": "Zr–S", "length_Å": 2.74, "order": 0.42}], "moving_hydrogen's_intrinsic_charge_e": 0.14, "centre's_intrinsic_charge_e": 1.14, "atoms_Å": "Zr 0.000 0.000 0.000; H 0.850 -1.537 -0.586; H 1.119 1.485 -0.008; H -0.237 -0.882 1.596; H -1.344 -0.102 -1.328; S -2.387 0.695 1.151; H -2.333 0.032 -0.088; H -2.705 1.808 0.460"}}, "rates": {"method": "Transition-state theory for this one path, with no tunnelling or recrossing, for a free precursor molecule in 100 Pa of the co-reactant. It's capped where the step or its reverse would outrun the collisions of hard spheres 5 Å across. Where the two bind by over about 90 kJ/mol, most of the precursor can be held as their complex, and reacts more slowly than this. It's the forward rate alone, in the high-pressure limit, so a small molecule at a reactor's pressure can be far slower, and a surface far faster. The rates aren't checked against measurements, and an error of 10 kJ/mol changes one 8-fold at 300 °C. The methods share their entropies, whose error can be tenfold too, and isn't in the spread.", "200 °C": {"log10_of_the_rate_per_s": {"ωB97M-V": 6.8, "PBE0-D3(BJ)": 6.9, "r²SCAN-D4": 6.9, "ωB97M(2)": 6.9, "CCSD(T)": 6.9}, "spread_across_methods_in_powers_of_ten": 0.1, "at the cap that the reactants' meeting sets": ["PBE0-D3(BJ)", "r²SCAN-D4", "ωB97M(2)", "CCSD(T)"], "in_ωB97M-V": {"set_by": "the saddle", "ΔH_kJ_per_mol": -24, "log10_of_the_prefactor_of_exp(−ΔH/RT)_per_s": 4.1}}, "300 °C": {"log10_of_the_rate_per_s": {"ωB97M-V": 6.4, "PBE0-D3(BJ)": 6.8, "r²SCAN-D4": 6.8, "ωB97M(2)": 6.6, "CCSD(T)": 6.5}, "spread_across_methods_in_powers_of_ten": 0.5, "at the cap that the reactants' meeting sets": ["PBE0-D3(BJ)", "r²SCAN-D4"], "in_ωB97M-V": {"set_by": "the saddle", "ΔH_kJ_per_mol": -23, "log10_of_the_prefactor_of_exp(−ΔH/RT)_per_s": 4.2}}, "400 °C": {"log10_of_the_rate_per_s": {"ωB97M-V": 6.1, "PBE0-D3(BJ)": 6.8, "r²SCAN-D4": 6.8, "ωB97M(2)": 6.3, "CCSD(T)": 6.3}, "spread_across_methods_in_powers_of_ten": 0.7, "at the cap that the reactants' meeting sets": ["PBE0-D3(BJ)", "r²SCAN-D4"], "in_ωB97M-V": {"set_by": "the saddle", "ΔH_kJ_per_mol": -23, "log10_of_the_prefactor_of_exp(−ΔH/RT)_per_s": 4.4}}}, "species": [{"species": "ZrH4", "name": "zirconium tetrahydride", "formula": "H4Zr", "spin": "singlet", "starts_relaxed": {"by the learned potential": 16, "by DFT, until clearly higher": 3}, "in_PBE0-D3(BJ)": {"bonds_to_the_centre": [{"ligand": "H", "count": 4, "distances_Å": {"Zr–H": 1.843}, "bond_order": 0.91, "relaxed_force_constant_N_per_m": 167, "ligand's_intrinsic_charge_e": -0.32}], "angles_degrees": {"H–Zr–H": [109, 110]}, "centre's_charge_e": {"intrinsic": 1.27, "Bader": 2.18}, "dipole_moment_D": 0.0, "highest_filled_level_eV": -8.51, "orbital_gap_eV": 6.09, "zero_point_energy_kJ_per_mol": 57.4, "entropy_at_298_K_J_per_mol_K": 232, "strongest_harmonic_infrared_bands_[cm⁻¹,km/mol]": [[531, 657], [1674, 1699]], "atoms_Å": "Zr 0.000 0.000 0.000; H 1.346 -1.007 -0.757; H 0.553 1.752 0.150; H -0.395 -0.665 1.673; H -1.502 -0.082 -1.065"}}, {"species": "H2S", "name": "hydrogen sulfide", "formula": "H2S", "smiles": "S", "spin": "singlet"}, {"species": "ZrH3(SH)", "name": "trihydrido(sulfanyl)zirconium", "formula": "H4SZr", "spin": "singlet", "starts_relaxed": {"by the learned potential": 24, "by DFT, until clearly higher": 4}, "in_PBE0-D3(BJ)": {"bonds_to_the_centre": [{"ligand": "H", "count": 3, "distances_Å": {"Zr–H": 1.844}, "bond_order": 0.88, "relaxed_force_constant_N_per_m": 165, "ligand's_intrinsic_charge_e": -0.31}, {"ligand": "SH", "count": 1, "distances_Å": {"Zr–S": 2.4}, "bond_order": 1.18, "relaxed_force_constant_N_per_m": 188, "ligand's_intrinsic_charge_e": -0.25}], "angles_degrees": {"H–Zr–H": [110, 112], "H–Zr–S": [107, 108]}, "centre's_charge_e": {"intrinsic": 1.2, "Bader": 2.16}, "dipole_moment_D": 0.77, "highest_filled_level_eV": -8.15, "orbital_gap_eV": 5.74, "zero_point_energy_kJ_per_mol": 66.0, "entropy_at_298_K_J_per_mol_K": 307, "strongest_harmonic_infrared_bands_[cm⁻¹,km/mol]": [[548, 263], [600, 95], [623, 89], [1670, 953], [1715, 235]], "atoms_Å": "Zr 0.000 0.000 0.000; H -1.072 -1.052 -1.070; H 1.505 -0.907 0.570; H -0.982 0.661 1.415; S 0.754 1.863 -1.312; H 1.982 1.367 -1.017"}}, {"species": "H2", "name": "hydrogen", "formula": "H2", "smiles": "[H][H]", "spin": "singlet"}], "run_times": ["search over shapes, conformers and spins, with the learned potential OrbMol-v2, 4 runs (2 to 6 atoms): 10 to 23 s each on 4 vCPUs (AMD EPYC).", "PBE0-D3(BJ) relaxations and vibrations, in the DFT code, 4 runs (2 to 6 atoms): 3 to 214 s each on 4 vCPUs (AMD EPYC).", "single points in four functionals, with PBE0's charges and bond orders, in the DFT code, 5 runs (2 to 8 atoms): 10 to 52 s each on 4 vCPUs (AMD EPYC).", "PBE0 single points without and with spin–orbit coupling, in the DFT code, 5 runs (2 to 8 atoms): 3 to 10 s each on 4 vCPUs (AMD EPYC).", "CCSD(T) in a triple-zeta basis, and MP2 in a quadruple-zeta one, in the DFT code, 3 runs (2 to 5 atoms): 3 to 13 s each on 4 vCPUs (AMD EPYC).", "CCSD(T) in a triple-zeta basis, and MP2 in a quadruple-zeta one, in the DFT code, 2 runs (6 to 8 atoms): 15 to 22 s each on 8 vCPUs (AMD EPYC).", "search for the saddle point, with the learned potential OrbMol-v2 (8 atoms): 147 s on 4 vCPUs (AMD EPYC).", "PBE0-D3(BJ) saddle search and vibrations, in the DFT code (8 atoms): 276 s on 4 vCPUs (AMD EPYC)."]}